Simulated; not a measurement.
{"formula": "La8Sn2Si", "space_group": "C2/m", "property": "electric field gradients and quadrupole couplings", "method": {"name": "r²SCAN", "program": "dft", "known_error": "In our tests on 74 crystals, none a known magnet or with a U, 83 quadrupole couplings lay typically 10% from the measured ones, but small ones can be far off, and in four salts with nearly degenerate d orbitals Fe's Mössbauer splittings were mostly 1.6 to 3 times too large."}, "notes": ["The gradients are for atoms at rest. Vzz is the tensor's principal value of largest size. A coupling is the size of eQVzz/h, for the isotope's tabulated quadrupole moment Q (Stone, IAEA, INDC(NDS)-0833, 2021). A site's number counts its element's sites in the structure's order.", "Spin–orbit coupling is left out, which can move the gradients at and beside Sn. In our tests it moved some heavy elements' by next to nothing, and Bi's in Bi₂Se₃ by over half.", "The gradients are those of the magnetic state, whose order, uneven filling of the orbitals or slight distortion can give a site a gradient or an asymmetry that the structure's symmetry forbids. Where it makes a site's atoms differ, the largest is given. An NQR line leaves out the hyperfine field of that order, which would split it."], "caution": "Some of these results are doubtful; see the notes after them.", "values": {"sites": {"La1": {"Vzz_1e21_V_per_m2": -7.42, "asymmetry": 0.62, "Vzz_axis": "at 19° to its shortest bond (to Si)", "isotope": "139La", "quadrupole_coupling_size_MHz": 37.0, "highest_NQR_line_MHz": 7.6}, "La2": {"Vzz_1e21_V_per_m2": -14.8, "asymmetry": 0.36, "Vzz_axis": "along a (towards a neighbouring Si)", "isotope": "139La", "quadrupole_coupling_size_MHz": 73.9, "highest_NQR_line_MHz": 15.6}, "La3": {"Vzz_1e21_V_per_m2": -10.8, "asymmetry": 0.06, "Vzz_axis": "towards a neighbouring La", "isotope": "139La", "quadrupole_coupling_size_MHz": 53.9, "highest_NQR_line_MHz": 11.5}, "La4": {"Vzz_1e21_V_per_m2": -12.1, "asymmetry": 0.74, "Vzz_axis": "towards a neighbouring Sn", "isotope": "139La", "quadrupole_coupling_size_MHz": 60.2, "highest_NQR_line_MHz": 12.1}, "Sn": {"Vzz_1e21_V_per_m2": -5.79, "asymmetry": 0.71}, "Si": {"Vzz_1e21_V_per_m2": 0.91, "asymmetry": 0.17}}}, "structure": {"cell": {"a": 19.74, "b": 5.37, "c": 7.028, "beta": 108.18}, "sites": [["La", "4i", 0.0846, 0, 0.4586], ["La", "4i", 0.1523, 0, 0.9946], ["La", "4i", 0.2789, 0, 0.6957], ["La", "4i", 0.4999, 0, 0.2289], ["Sn", "4i", 0.3313, 0, 0.2727], ["Si", "2a", 0, 0, 0]], "relaxed_in": "r²SCAN", "starting_structure": "a calculated one from the Alexandria database"}, "ground_state": {"method": "r²SCAN", "program": "dft", "energy_above_hull_meV_per_atom": 76, "magnetic_order": "ferromagnetic", "kind_of_order_is_decided_in_this_method": false}, "notes_on_the_results": {"notes": ["At Sn and Si, a coarser mesh of k-points may change the gradient by up to a quarter, or by 0.04 × 10²¹ V/m² where it is small.", "The remaining notes are on the crystal's structure and ground state.", "The magnetic order is undecided, since the lowest states are too close to rank with confidence. DFT often gives a metal weak moments that the real one lacks, so this one's may not be real."]}, "run_times": {"this_property": ["r²SCAN single point with electric field gradients, 2 runs (11 atoms, spin-polarised): 77 s (280 k-points) and 3.1 min (576 k-points) on 16 vCPUs (Intel Xeon)."]}}